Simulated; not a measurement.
{"formula": "Ni3Sn2", "space_group": "R-3m", "property": "electric field gradients and quadrupole couplings", "method": {"name": "r²SCAN", "program": "our DFT code", "known_error": "In our tests on 74 crystals, 83 quadrupole couplings of various elements lay typically 10% from the measured ones, and within 25% four times in five, though small ones can be far off."}, "notes": ["The gradients are for atoms at rest. Vzz is the tensor's principal value of largest size. A coupling is the size of eQVzz/h, for the isotope's tabulated quadrupole moment Q (Stone, IAEA, INDC(NDS)-0833, 2021). A site's number counts its element's sites in the structure's order.", "Spin–orbit coupling is left out, which can move the gradients at and beside Sn. In our tests it moved some heavy elements' by next to nothing, and Bi's in Bi₂Se₃ by over half.", "The gradient at Ni is less sure than the known error says. In our repeats of gradients over 0.3 × 10²¹ V/m² that passed our other checks, our DFT code's and VASP's sizes differed by over a quarter at 17 of 48 sites of Ni and 12 of 44 of Ir, against 4% of all others."], "caution": "Some of these results are doubtful; see the notes after them.", "structure": {"cell": {"a": 5.219, "c": 19.551}, "sites": [["Ni", "18h", 0.1608, 0.8392, 0.4415], ["Sn", "6c", 0, 0, 0.117], ["Sn", "6c", 0, 0, 0.33]], "relaxed_in": "r²SCAN", "starting_structure": "a guess, made by putting other elements into another crystal's structure, and relaxing or resizing it with learned potentials"}, "values": {"sites": {"Ni": {"Vzz_1e21_V_per_m2": -2.97, "asymmetry": 0.03, "Vzz_axis": "at 31° to its shortest bond (to Ni)", "isotope": "61Ni", "quadrupole_coupling_size_MHz": 11.6, "highest_NQR_line_MHz": 5.81}, "Sn1": {"Vzz_1e21_V_per_m2": 12.7, "asymmetry": 0.0}, "Sn2": {"Vzz_1e21_V_per_m2": -23.2, "asymmetry": 0.0}}}, "ground_state": {"method": "r²SCAN", "program": "our DFT code", "energy_above_hull_meV_per_atom": 30, "magnetic_order": "none"}, "notes_on_the_results": {"notes": ["Among the atoms of Ni, Vzz lies along 3 different directions.", "By Löwdin's projections, Ni's d orbitals hold 8.93 electrons, and dxy + dx²−y² − (dxz + dyz)/2 − dz² is 0.00, with z along the axis of Vzz. These counts move charge from anions to cations, so they compare only between sites with like neighbours, and to about 0.03 electron. A positive imbalance makes Vzz more positive, but uneven p orbitals, which aren't counted, often outweigh it.", "At Sn1 and Sn2, a coarser mesh of k-points may change the gradient by up to a quarter, or by 0.04 × 10²¹ V/m² where it is small.", "The remaining notes are on the crystal's structure and ground state.", "The crystal lies 30 meV per atom above another structure of this formula, one from the Materials Project in space group Pnma."]}, "run_times": {"this_property": ["Our DFT code, r²SCAN single point with electric field gradients, 2 runs (10 atoms): 10 s (1,372 k-points) and 14 s (2,560 k-points) on 16 vCPUs (Intel Xeon).", "Our DFT code, r²SCAN single point (10 atoms, 675 k-points): 37 s on 4 vCPUs (Intel Xeon).", "Together these used 8.9 vCPU-minutes."]}}